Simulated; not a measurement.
{"material": "amorphous SiO₂/largely crystalline HfO₂ with an oxide layer of 75% La and 25% Nb", "family": "dipole layers between amorphous silica and largely crystalline hafnia", "design": {"dopant": "Nb", "codopant": "La", "share": 75}, "added_cations_1e14_per_cm2": {"La": 5.44, "Nb": 1.81}, "method": "Learned potentials made this structure. NEP89 quenched the two films, and PET-MAD relaxed them, and then, with every mass set to 25 u, melted the middle of the stack at 5000 K, held it at 3200 K for 4.5 ps, cooled it to 1400 K in 9 ps and then to 100 K, and relaxed it. r²SCAN at 500 eV (PAW, Γ point, dipole correction) then relaxed it for up to 12 steps, towards 0.12 eV/Å. Atoms tagged 0 stayed where the potentials put them, and those tagged 2 moved as one body. The undoped stacks' and crystalline oxides' values were calculated beforehand in the DFT code, with the same PAW files. A threshold shift is the vacuum step of a blank, which is the same stack with a layer of HfO₂, less this stack's.", "check_against_measurements": "This method missed its check: for six elements, differences between mean shifts were 0.32 V off, where 0.25 was allowed and predicting no change gives 0.44. That supports a large change's direction, and not its size. The other quantities are unchecked. No measured shift was compared for Nb.", "limits": "There is no silicon channel, gate metal or fixed charge, and the layer was put at the interface by hand. The potentials have no explicit long-range electrostatics. PET-MAD's energies favour large dipoles more than r²SCAN's do, so it probably exaggerates differences between layers. The slab's free faces can set its gap. The melt's height is fixed by an assumed volume for each oxide, which the added thickness mostly repeats.", "note": "This is one small glass. Its step scatters from glass to glass by 0.6 to 1.2 V, depending on the layer, so only the mean of many is a prediction. A state's shares are as the DFT code divides it among the atoms, and another division would give other shares.", "zero_of_the_shifts": "The blank only adds HfO₂ to HfO₂, which should shift nothing, yet its vacuum step lies 0.26 ± 0.05 V from that of the stack with no layer, for an unknown cause. So the zero of these shifts is unsure by about that much, and those from the blank were mostly more negative than the measured ones.", "threshold_shift_of_all_cells_V": {"mean": -0.548, "standard_error": 0.065, "cells": 128, "mean_from_the_stack_with_no_layer": -0.283}, "r2SCAN": {"vacuum_step_hafnia_less_silica_eV": -1.938, "slab_gap_eV": 3.31, "highest_filled_state_shares": {"O": 0.95, "Si": 0.03, "Hf": 0.01, "La": 0.01, "Nb": 0.0}, "lowest_empty_state_shares": {"O": 0.35, "Si": 0.0, "Hf": 0.1, "La": 0.02, "Nb": 0.54}, "threshold_shift_V": 0.556, "largest_force_left_eV_per_angstrom": 0.119, "dopants": {"La": {"effective_coordination_number": 5.52, "oxygen_bond_angstrom": 2.448, "share_of_its_oxygens_on_Si": 0.41, "share_of_its_oxygens_on_Hf": 0.52}, "Nb": {"effective_coordination_number": 5.16, "oxygen_bond_angstrom": 1.972, "share_of_its_oxygens_on_Si": 0.0, "share_of_its_oxygens_on_Hf": 0.73}}, "Si_O_Si_bridges": 44, "oxygens_on_one_Si": 9, "O_O_bonds": 0}, "structure_from_the_learned_potentials": {"cell_angstrom": [10.5, 10.5, 30.0], "elements": "O O O O O O O O Si O Si O O O Si O Si O O Si O Si O O Si Si Si O O O Si O O O Si O Si O O O Si O O O O O O O O Si Si Si Si O Si O O O O Si O O Si O Si O Si O O O Si Si Hf O O Hf Hf O O O O Hf O O O O O Hf O Hf O O O O Hf O O Hf O Hf O Hf O O O O O O Hf O O O O Hf Hf Hf O Hf O O Hf O O O Hf O Hf O O O Hf Hf O O Hf O Hf O O O Hf O Hf O O O O O La La O La O Nb O O La O La O O O O Nb La O", "tags": "0010101011011011001010000001111001010101011010001010001011110011101010112121222212122121111211212112121222112222121121221121221221221121111212111111111111111111111111", "positions_angstrom": [[5.346, 7.885, 5.699], [6.791, 5.822, 6.1], [7.98, 8.16, 12.246], [0.037, 2.566, 6.915], [6.107, 3.8, 11.874], [3.437, 4.273, 8.334], [8.733, 4.871, 12.238], [1.665, 0.792, 5.947], [3.869, 8.659, 11.87], [6.964, 2.173, 10.096], [1.586, 2.216, 6.709], [7.316, 5.182, 10.123], [0.132, 9.199, 10.983], [2.336, 8.826, 7.445], [7.848, 0.877, 9.689], [1.907, 3.322, 10.3], [7.77, 0.373, 6.548], [4.191, 5.452, 6.075], [4.142, 7.753, 13.33], [1.474, 7.513, 7.922], [5.285, 1.44, 12.07], [8.383, 5.905, 6.369], [7.542, 0.557, 8.143], [5.347, 9.317, 7.895], [9.937, 8.491, 6.159], [5.214, 8.133, 9.01], [2.143, 9.734, 6.084], [0.605, 3.893, 12.269], [5.586, 9.018, 11.979], [4.082, 8.365, 10.16], [10.19, 0.238, 11.382], [5.153, 6.782, 8.095], [8.458, 3.424, 8.234], [2.831, 2.372, 12.724], [2.932, 2.97, 9.149], [3.394, 10.197, 12.328], [5.375, 6.476, 6.498], [6.611, 5.992, 12.932], [8.534, 5.994, 7.994], [2.312, 7.964, 11.869], [9.028, 3.075, 6.736], [8.68, 7.612, 17.63], [9.92, 4.702, 9.922], [8.937, 9.77, 6.248], [0.122, 6.554, 11.652], [9.098, 7.178, 5.622], [3.725, 9.862, 5.643], [1.899, 6.135, 7.142], [9.414, 0.96, 10.11], [8.52, 4.809, 9.104], [6.982, 8.755, 11.154], [2.922, 4.879, 6.903], [5.168, 9.394, 6.267], [10.449, 7.977, 7.613], [9.647, 3.345, 15.778], [0.84, 8.941, 5.38], [6.622, 7.922, 9.816], [0.986, 1.205, 11.484], [7.357, 10.217, 10.649], [1.557, 2.669, 11.737], [6.382, 10.398, 5.834], [2.355, 1.893, 8.095], [1.003, 7.815, 10.98], [4.338, 2.576, 9.94], [5.631, 2.51, 10.931], [8.192, 1.866, 6.04], [3.944, 1.091, 12.921], [2.261, 3.598, 6.111], [1.455, 7.293, 9.511], [8.988, 4.465, 5.884], [10.183, 4.983, 11.484], [7.156, 5.069, 11.736], [3.876, 2.352, 24.195], [6.08, 8.961, 16.395], [2.587, 4.105, 24.565], [5.462, 4.442, 18.413], [1.211, 4.104, 23.095], [0.088, 9.354, 22.799], [7.868, 5.847, 22.604], [7.863, 9.349, 22.604], [0.673, 3.065, 15.287], [3.873, 9.352, 24.196], [3.285, 8.042, 16.041], [5.342, 5.853, 22.797], [5.027, 7.602, 24.616], [0.985, 2.344, 19.002], [2.614, 9.352, 22.612], [7.874, 5.707, 20.495], [9.749, 3.816, 17.371], [10.408, 7.667, 18.691], [3.135, 0.592, 17.039], [7.832, 7.601, 24.556], [8.67, 0.992, 19.557], [9.674, 6.107, 19.737], [1.21, 7.605, 23.097], [9.584, 9.143, 19.81], [2.582, 0.602, 24.567], [2.64, 9.294, 20.423], [1.402, 7.592, 21.001], [3.878, 5.852, 24.193], [6.005, 2.506, 18.982], [6.462, 4.104, 23.09], [3.961, 0.134, 19.803], [10.273, 7.605, 24.62], [5.029, 4.103, 24.618], [2.584, 7.605, 24.568], [2.734, 5.414, 16.419], [1.1, 7.749, 17.052], [9.121, 9.352, 24.188], [2.618, 5.856, 22.612], [0.091, 2.355, 22.799], [5.337, 9.355, 22.8], [6.527, 4.192, 20.968], [9.123, 2.354, 24.189], [1.771, 9.725, 16.551], [9.685, 0.193, 14.819], [5.024, 0.604, 24.62], [7.444, 2.355, 20.417], [7.831, 0.605, 24.553], [10.271, 0.603, 24.617], [2.99, 6.544, 14.451], [6.605, 0.571, 21.02], [7.834, 4.106, 24.566], [7.04, 5.674, 18.657], [6.454, 0.604, 23.088], [7.865, 2.361, 22.605], [7.688, 9.437, 20.398], [0.094, 5.855, 22.804], [10.276, 4.102, 24.619], [10.484, 0.103, 17.126], [1.208, 0.604, 23.095], [9.123, 5.851, 24.191], [6.936, 6.57, 15.676], [8.946, 3.752, 20.225], [6.457, 7.604, 23.087], [3.394, 7.532, 19.433], [2.527, 5.919, 20.497], [7.062, 7.549, 20.959], [3.838, 4.58, 19.576], [2.616, 2.35, 22.613], [0.064, 0.513, 19.095], [5.339, 2.355, 22.799], [0.045, 4.183, 19.111], [1.41, 4.237, 20.895], [1.436, 5.889, 18.742], [4.288, 1.248, 14.477], [1.447, 9.412, 18.826], [8.822, 1.93, 15.51], [6.396, 8.356, 14.088], [9.443, 6.76, 14.211], [6.581, 9.063, 18.817], [2.996, 2.28, 20.27], [9.481, 0.349, 12.827], [6.789, 7.49, 17.345], [8.792, 4.546, 15.05], [1.094, 6.462, 14.236], [5.276, 0.307, 17.788], [5.136, 3.663, 16.649], [6.284, 4.366, 14.692], [1.106, 10.201, 14.798], [3.982, 4.84, 14.226], [1.386, 0.464, 20.898], [8.738, 8.984, 14.899], [2.98, 6.835, 17.501], [2.893, 2.949, 15.41], [4.951, 6.484, 17.599]]}, "structure_after_r2SCAN": {"cell_angstrom": [10.5, 10.5, 30.0], "elements": "O O O O O O O O Si O Si O O O Si O Si O O Si O Si O O Si Si Si O O O Si O O O Si O Si O O O Si O O O O O O O O Si Si Si Si O Si O O O O Si O O Si O Si O Si O O O Si Si Hf O O Hf Hf O O O O Hf O O O O O Hf O Hf O O O O Hf O O Hf O Hf O Hf O O O O O O Hf O O O O Hf Hf Hf O Hf O O Hf O O O Hf O Hf O O O Hf Hf O O Hf O Hf O O O Hf O Hf O O O O O La La O La O Nb O O La O La O O O O Nb La O", "tags": "0010101011011011001010000001111001010101011010001010001011110011101010112121222212122121111211212112121222112222121121221121221221221121111212111111111111111111111111", "positions_angstrom": [[5.346, 7.885, 5.699], [6.791, 5.822, 6.1], [7.919, 8.018, 12.239], [0.037, 2.566, 6.915], [6.08, 3.727, 11.882], [3.437, 4.273, 8.334], [8.718, 4.836, 12.234], [1.665, 0.792, 5.947], [3.792, 8.602, 11.84], [6.903, 2.099, 10.119], [1.586, 2.216, 6.709], [7.308, 5.128, 10.139], [0.05, 9.172, 10.967], [2.336, 8.826, 7.445], [7.791, 0.812, 9.701], [1.856, 3.272, 10.27], [7.77, 0.373, 6.548], [4.191, 5.452, 6.075], [3.975, 7.684, 13.328], [1.474, 7.513, 7.922], [5.209, 1.413, 12.135], [8.383, 5.905, 6.369], [7.542, 0.557, 8.143], [5.347, 9.317, 7.895], [9.937, 8.491, 6.159], [5.214, 8.133, 9.01], [2.143, 9.734, 6.084], [0.58, 3.868, 12.255], [5.519, 8.916, 12.002], [4.051, 8.345, 10.14], [10.08, 0.193, 11.383], [5.153, 6.782, 8.095], [8.458, 3.424, 8.234], [2.746, 2.309, 12.679], [2.932, 2.97, 9.149], [3.322, 10.143, 12.281], [5.375, 6.476, 6.498], [6.548, 5.864, 12.966], [8.534, 5.994, 7.994], [2.233, 7.929, 11.83], [9.028, 3.075, 6.736], [7.885, 7.214, 17.63], [9.917, 4.67, 9.914], [8.937, 9.77, 6.248], [0.04, 6.547, 11.596], [9.098, 7.178, 5.622], [3.725, 9.862, 5.643], [1.899, 6.135, 7.142], [9.354, 0.913, 10.093], [8.52, 4.809, 9.104], [6.937, 8.689, 11.184], [2.922, 4.879, 6.903], [5.168, 9.394, 6.267], [10.449, 7.977, 7.613], [9.149, 3.146, 15.644], [0.84, 8.941, 5.38], [6.6, 7.885, 9.824], [0.866, 1.168, 11.534], [7.288, 10.156, 10.668], [1.475, 2.622, 11.69], [6.382, 10.398, 5.834], [2.355, 1.893, 8.095], [0.923, 7.797, 10.948], [4.3, 2.544, 9.969], [5.583, 2.442, 10.957], [8.192, 1.866, 6.04], [3.841, 1.019, 12.92], [2.261, 3.598, 6.111], [1.426, 7.274, 9.501], [8.988, 4.465, 5.884], [10.16, 4.967, 11.473], [7.138, 4.992, 11.752], [3.058, 1.894, 24.106], [5.407, 8.602, 16.302], [1.769, 3.648, 24.476], [4.682, 4.057, 18.332], [0.393, 3.646, 23.006], [-0.729, 8.897, 22.71], [7.05, 5.39, 22.516], [7.045, 8.891, 22.515], [0.132, 2.614, 15.207], [3.055, 8.894, 24.107], [2.605, 7.789, 16.103], [4.524, 5.395, 22.708], [4.209, 7.144, 24.527], [0.168, 1.921, 18.98], [1.797, 8.895, 22.524], [7.084, 5.259, 20.411], [9.158, 3.528, 17.254], [9.612, 7.234, 18.617], [2.45, 0.28, 17.008], [7.015, 7.143, 24.468], [7.831, 0.56, 19.404], [8.893, 5.684, 19.705], [0.392, 7.147, 23.008], [8.792, 8.731, 19.728], [1.764, 0.145, 24.478], [1.814, 8.87, 20.341], [0.588, 7.144, 20.915], [3.061, 5.394, 24.104], [5.169, 2.081, 18.902], [5.644, 3.646, 23.001], [3.134, -0.304, 19.745], [9.455, 7.147, 24.531], [4.211, 3.645, 24.529], [1.767, 7.148, 24.48], [2.095, 5.05, 16.324], [0.307, 7.34, 16.919], [8.303, 8.894, 24.099], [1.8, 5.398, 22.523], [-0.727, 1.897, 22.71], [4.519, 8.897, 22.711], [5.718, 3.747, 20.888], [8.305, 1.896, 24.1], [1.106, 9.4, 16.525], [9.252, 0.146, 14.771], [4.207, 0.146, 24.531], [6.623, 1.906, 20.314], [7.014, 0.147, 24.464], [9.454, 0.146, 24.528], [2.772, 6.47, 14.385], [5.813, 0.118, 20.937], [7.016, 3.648, 24.477], [6.269, 5.245, 18.588], [5.636, 0.146, 22.999], [7.047, 1.904, 22.516], [6.89, 8.984, 20.318], [-0.724, 5.398, 22.715], [9.458, 3.644, 24.53], [9.816, -0.122, 17.008], [0.39, 0.146, 23.006], [8.305, 5.394, 24.102], [6.23, 6.197, 15.686], [8.113, 3.309, 20.088], [5.639, 7.146, 22.998], [2.589, 7.107, 19.37], [1.738, 5.485, 20.411], [6.245, 7.099, 20.876], [3.012, 4.144, 19.462], [1.799, 1.892, 22.524], [-0.756, 0.102, 19.001], [4.521, 1.897, 22.71], [-0.735, 3.775, 19.071], [0.599, 3.821, 20.82], [0.647, 5.48, 18.646], [4.06, 1.156, 14.5], [0.635, 8.993, 18.72], [8.151, 1.865, 15.31], [6.215, 8.085, 14.086], [9.278, 6.682, 14.162], [5.753, 8.639, 18.763], [2.196, 1.824, 20.154], [9.268, 0.291, 12.767], [5.968, 7.104, 17.321], [8.501, 4.481, 14.943], [0.912, 6.287, 14.068], [4.573, -0.056, 17.662], [4.536, 3.362, 16.54], [5.971, 4.084, 14.629], [0.608, 9.886, 14.747], [3.694, 4.746, 14.202], [0.554, 0.009, 20.819], [8.329, 8.935, 14.874], [2.148, 6.446, 17.437], [2.449, 2.802, 15.242], [4.18, 6.133, 17.581]]}, "run_times": ["melt and quench of 2 cells with the learned potential PET-MAD, 64 runs (166 atoms): 2,450 to 6,468 s each on 4 vCPUs (AMD EPYC, Intel Xeon).", "r²SCAN relaxation, 128 runs (166 atoms): 124 to 1,191 s each on 16 vCPUs (AMD EPYC, Intel Xeon).", "HSE06 single point, 4 runs (166 atoms): 526 to 824 s each on 16 vCPUs (AMD EPYC, Intel Xeon)."]}